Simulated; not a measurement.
{"formula": "La2InGa2", "space_group": "Cmmm", "property": "orbital make-up of the electronic states", "method": {"name": "r²SCAN, with Löwdin's projections of the states", "program": "our DFT code", "known_error": "In our tests on 61 crystals, our DFT code and VASP agreed within 0.05 eV on a centre and 1 point on a share nine times in ten, but another choice of orbitals often changes a share by 10 to 60% of itself, and typically moves a centre by 0.1 eV, or by 0.3 for an early metal's d and 0.7 for a metal's p."}, "notes": ["Our DFT code projects the states on free atoms' orbitals, made orthogonal by Löwdin's method, and our own script averages over energy, so counts and shares are approximate.", "A shell's centre is the mean energy of the middle 80% of its filled states, over all its element's atoms, and its marks are the means around their 10% and 90% points. Its count includes its share of the bonds, so a formally empty shell has one too.", "Energies are from the Fermi level, and states are counted down to −12 eV, or −17 for La 5d, In 5s, In 5p, Ga 4s and Ga 4p. A shell may have gaps between its marks, so its centre is a mean and needn't be a level. Weight in a distant band can pull a mark far out, and the centre too.", "Densities of states are of both spins, and are converged to about 5%, except beside narrow peaks and in dips. Those at the Fermi level are averaged over about 0.1 eV, so beside a steep edge they take in its tail.", "The rest of the states lies in shells that aren't named, such as most elements' outer s, or in no orbital, as between the atoms. Most metals' empty p shells aren't projected on, so their neighbours' counts and shares take in part of that weight.", "The d shell of La is wide enough to take in part of the neighbours' states, so its weight in the filled states and at the Fermi level can be too high.", "The f shell of La is empty in the free atom, so its count is mixed in from other states, and its weight in the filled states and at the Fermi level depends much on the projection.", "These states are calculated without spin–orbit coupling, which would split In 5p."], "values": {"filled_shells": {"La 5d": {"electrons_per_atom": 2.1, "centre_eV": -1.58, "lower_mark_eV": -5.9, "upper_mark_eV": -0.3}, "La 4f": {"electrons_per_atom": 0.1, "centre_eV": -1.15, "lower_mark_eV": -4.1, "upper_mark_eV": -0.2}, "In 5s": {"electrons_per_atom": 1.1, "centre_eV": -5.42, "lower_mark_eV": -7.1, "upper_mark_eV": -3.1}, "In 5p": {"electrons_per_atom": 2.0, "centre_eV": -1.58, "lower_mark_eV": -5.0, "upper_mark_eV": -0.4}, "Ga 4s": {"electrons_per_atom": 1.0, "centre_eV": -6.45, "lower_mark_eV": -8.2, "upper_mark_eV": -3.0}, "Ga 4p": {"electrons_per_atom": 2.2, "centre_eV": -2.2, "lower_mark_eV": -6.3, "upper_mark_eV": -0.5}}, "states_at_the_fermi_level_per_eV_per_atom": 0.52, "mean_states_per_eV_per_atom_in_ranges_from_the_fermi_level": {"−1.5 to 0 eV": 0.82, "−0.3 to 0 eV": 0.63, "0 to 0.3 eV": 0.39, "0 to 1.5 eV": 0.58}, "shares_at_the_fermi_level_percent": {"La 5d": 52, "Ga 4p": 20, "In 5p": 17, "La 4f": 5, "Ga 4s": 2, "the rest": 4}, "states_at_the_fermi_level_per_eV_per_atom_of_its_element": {"La 5d": 0.67, "La 4f": 0.07, "In 5s": 0.013, "In 5p": 0.44, "Ga 4s": 0.022, "Ga 4p": 0.26}}, "structure": {"cell": {"a": 4.213, "b": 13.971, "c": 4.507}, "sites": [["La", "4i", 0, 0.1293, 0], ["In", "2c", 0.5, 0, 0.5], ["Ga", "4j", 0, 0.2985, 0.5]], "relaxed_in": "r²SCAN", "starting_structure": "a calculated one from the Alexandria database"}, "ground_state": {"method": "r²SCAN", "program": "our DFT code", "energy_above_hull_meV_per_atom": 23, "magnetic_order": "none"}, "notes_on_the_results": {"notes": ["Within 1.5 eV of the Fermi level the density of states, per eV and atom and averaged over about 0.1 eV, is highest (1.12) at −0.60 eV. It stays above half of that from −1.83 to −0.03 eV, which reaches beyond those 1.5 eV. Within 1.5 eV of the Fermi level it is lowest (0.34) at +0.20 eV."]}, "run_times": {"this_property": ["Our DFT code, r²SCAN single point with density of states (5 atoms, 648 k-points, 3,840-point k-mesh for the density of states): 23 s on 16 vCPUs (AMD EPYC)."]}}